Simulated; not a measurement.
{"film": "Rh", "face": "Rh(211)", "precursor": "Rh(acac)3", "co_reactants": ["O3", "H2"], "abbreviations": {"Hacac": "acetylacetone (enol), C5H8O2", "acac": "acetylacetonate, C5H7O2"}, "about": "A calculated cycle of thermal atomic layer deposition (ALD), in growth on one face of the film itself, so it says nothing of nucleation on another material. Its values are calculated, and use a measurement only where they say so. The precursor and the process may never have been tried, and volatility wasn't calculated. * marks an adsorbed species, (g) a gas and (s) a solid. Formulas show which atoms are joined, and no multiple bonds.", "caveat": "In rev-vdW-DF2's tests of this slab with Cl, CO and an adatom, a finer k-mesh than the energies' moved an energy of adsorption by up to 0.02 eV (1.3%), a wider cell (where the site was the same) by 0.006 eV (0.4%), and more held layers by 0.03 eV (1.7%), where the percentages are of those energies' mean size. The clean slab has no moment in rev-vdW-DF2, but r²SCAN+rVV10 has a magnetic state that is 2 meV an atom lower, which isn't used.", "series": ["Thermal ALD on Rh(211) with O3 and then H2, in which the metal's precursor changes", "Thermal ALD on Rh(211) from Rh(acac)3, in which the co-reactant changes", "Thermal ALD from Rh(acac)3 and O3 and then H2, in which the film or its face changes"], "conditions": "Rh(acac)3 at 10 Pa for 2 s, then O3 at 100 Pa for 10 s, then H2 at 100 Pa for 10 s, each followed by 5 s in vacuum.", "method": {"slab": "The slab was cut from the crystal at rev-vdW-DF2's lattice (a = 3.811 Å), and is 8.4 Å thick, with its lowest 50% of atoms held. It has (111) terraces three atoms wide, between (100) steps.", "dft": "Plane-wave PAW DFT in our DFT code. Each adsorbed fragment and each step was calculated alone on a slab about 11 to 14 Å wide. Learned potentials proposed poses and paths, and rev-vdW-DF2 gave the structures and the adsorbates' harmonic vibrations. r²SCAN+rVV10, optB88-vdW and RPBE are single points on those. optB88-vdW is close kin to rev-vdW-DF2, so their agreement shows little. RPBE has no dispersion, and can leave a molecule unbound on those structures, which acts as a false barrier to its landing, so its kinetics means little for bulky precursors. r²SCAN+rVV10 would make this slab a magnet, so for states with a moment it ran without spin, and rev-vdW-DF2's change with spin was added. ", "network": "The steps were listed by rule: the loss of each ligand, the scissions of small fragments, chosen transfers of H and of ligands, and the ways to volatile products. A step outside that list may be faster. A metal complex or silane that any of our cycles doses is taken only in the pose in which it lands, even where a step makes it on the face. Some have a form that is lower by 0.2 to about 2 eV, so such a step can be far too slow. A larger ligand breaks down only by the one or two routes that a rough search with the learned potential PET-MAD found easiest, and takes H in one order. That choice matters: for one Ru precursor, adding other cycles' carbon fragments cut the growth 7 to 600 times, and the precursor's own deposition thousands of times.", "rates": "Harmonic transition-state theory, on the adsorbates' own modes less a saddle's lowest, with those under 50 cm⁻¹ raised to that, and ideal gases with their full entropy. There's no tunnelling, and equivalent paths count once. Diffusion and a molecule's landing in its adsorbed state are assumed to have no barrier. An atom joins or leaves a solid, with no barrier, as a bare adatom. On a flat face a lone one usually lies well above the solid, so the last ligand may leave more easily at a real step or island. A metal atom can also do so with one of the face's O, as at a kink, and in a further run with one halogen. Either can give etching, which may or may not be real. Where DFT's layers of a compound film's own elements, or of Al or Zn, gather into islands, atoms also pass straight between those and the solids, which can speed etching as well as growth, though a step's values are a lone adatom's. Other atoms first have to leave theirs.", "simulation": "Our own mean-field rate equations, with 15 sites a nm² and nothing fitted to measurements, ran from the clean face for up to 100 cycles. Residues can go on building up for thousands, so even a growth that isn't marked as still changing may later fall, or stop. By-products never return, one with a metal, Si or B but no C or H leaves no faster than its vapour pressure in that functional allows (where it isn't also a reactant, and the calculated solids and 100 Pa of O2 can make it up; RPBE's is often many powers of ten above the others', and can give false etching), and the face keeps its structure. In a cycle, residues stay on top and block the face, and a solid that their chemical potentials favour is only noted. The precursor was also run by itself, on the steps that all its cycles on this face share, and once more with its metal's carbides, nitrides, oxides and phosphides free to grow and one atomic layer of the film within reach. Any carbon of its own can also become graphite, with no barrier, in a third such run, and in no other. In those three its own O, and its N except on a nitride, are crowded as its other fragments are. No other solid has a surface of its own, so the model can miss the growth of an oxide that ends a real window. The cycles ended sooner only where they repeated exactly, or were very slow to integrate. Any others are marked as still changing if their deposit varied by over 5% plus 0.005 atoms a nm² in the last 30, unless they swing. A swing's mean can depend on the time steps. Bare foreign adatoms that are under 1e-20 a site name no solid, unless the face also holds islands of them, or bare carbon chains.", "crowding": "A fragment's binding weakens as in DFT's layers of it, or of one with the same two or more atoms other than H, and steeply beyond the densest, which a small cell can make too sharp for a large ligand. Any other, and NH3, is raised by the layer's spreading pressure times its van der Waals footprint, and if it's volatile by at most its binding. Any attraction in DFT's layers is left out, unless single atoms gather into islands. A gas with a calculated vapour pressure counts as volatile above 1e-4 Pa, a sharp switch that can itself start or stop the growth. Only this cycle's own layers lend their curves, so another cycle on this face may crowd the same fragment differently. A molecule that may lie on top of the layer takes almost no room, so one that evaporates slowly can pile up past a layer. A metal complex's saddle is raised as its reactants are, and any other by the mean of its two sides. There are no hydrogen bonds between unlike species, so NH3 and H2O are hindered too much. In 5678 of our rev-vdW-DF2 calculations of a fragment or a saddle in a layer of another, made after this rule was chosen, the mean rise was 0.52 eV, and 0.80 eV by this rule, whose mean error was 0.50 eV (77% of the rises' mean size). 40% of those layers were of O, CO, Cl or F, and 75% on pure metals. A full layer can jam, since a step's products need their whole size in it, which can give a false lack of growth. Growth can be very sensitive to those sizes: making one residue 7% smaller cut one cycle's a hundredfold, and giving fragments that differ only in H their own sizes, in place of one, moved some onsets by over 200 K, in several functionals alike. The model also assumes that H crowds only H, that bare metal atoms crowd only each other, that a co-reactant's own O, N, halogen, Si, B, Al or Zn species crowd only each other (but for O beside a halide or oxide precursor), and that all the rest crowd each other. In DFT's layers those groups do crowd each other. The assumption stands in for a real layer's defects and for reactions on top of it, so the groups' amounts can add up to more than a real face holds. One further run has a single group. Where a layer was calculated in two cells, and its lone fragment binds more strongly in the wider one than in the narrower, that gain is left out, as is any smaller repulsion."}, "checks_against_measurements": ["This model missed our pass mark against published processes (70% of each outcome right, and temperatures within 50 K, better than guessing their median and 75% in order). So did an earlier version, whose cases guided its changes. It ran at its own doses, on flat faces, and is fitted to no case, but wasn't built blind to any. Growth counted, self-limited or not, at any temperature that the paper tried, unless one foreign solid stayed favoured. The figures are rev-vdW-DF2's. Its new cases are too few for a pass. Of 6 processes that grew the metal, it grew it in 3, but all of those are just old cases with one more dose. In 6 that grew an oxide or a nitride, it grew no metal, but nothing else either. For 7 precursors, its temperatures of decomposition were a mean 219 K from the published ones (42% of the absolute temperature; +162 K with its sign), or 120 K (23%; +40 K) if their carbon can become graphite, against 85 K for guessing their median. Many of the published ones are only upper bounds, and one is disputed. On the old cases, which are no test of the changes, it grew the metal in 19 of the 24 that did (RPBE in 4, and rev-vdW-DF2 in 2 if every adsorbate crowds every other), and wrongly in 3 of the 11 that didn't. It was off by 78 K (16%; +58 K) in 18 lowest reported temperatures of growth, against 47 K for guessing, and by 267 K (50%; +255 K) in 8 of decomposition, or 126 K (24%; +37 K) with graphite, against 86 K. Temperatures outside 50 to 650 °C count as those ends, and without graphite 9 of the 15 precursors didn't decompose below 650 °C. Most of the processes that grew the metal burn the ligands of Ru, Rh or Ir, and none confirms the model's growth from a chloride, or of a silicide or an aluminide.", "Against the tabulated enthalpies of 26 whole reactions of 12 precursors (halides, carbonyls and RuO₄), for each molecule of precursor, the mean absolute error was 1.57 eV (47% of the mean size) in rev-vdW-DF2, 1.59 (47%) in r²SCAN+rVV10, 1.94 (57%) in optB88-vdW and 1.76 (52%) in RPBE. Every one was too far uphill in every method, so the methods' spread doesn't show this error. VASP repeated three of them in all but RPBE, and was a further 0.05 to 0.36 eV uphill (2% to 13% of the error). In rev-vdW-DF2, 93 differences between them of over 0.3 eV (5.1 on average) were 15% off, and 95% had the right sign. So rev-vdW-DF2 missed our pass mark (0.5 eV and 15%). For 3 that burn two precursors' ligands, the mean absolute error was 5.53 eV (8.9% of the mean size) in rev-vdW-DF2, 4.46 (7.1%) in r²SCAN+rVV10, 5.67 (9.1%) in optB88-vdW and 4.88 (7.8%) in RPBE. So rev-vdW-DF2 missed our pass mark (the same).", "Against 15 barriers of small molecules on Ru, Rh, Ir and NiAl, derived from measurements (three are those of functionals that match molecular beams, one of them RPBE), the mean absolute error was 0.41 eV (46% of the mean size) in rev-vdW-DF2, 0.50 (55%) in r²SCAN+rVV10, 0.35 (39%) in optB88-vdW and 0.16 (18%) in RPBE. On average rev-vdW-DF2 put the 7 from the gas 0.56 eV (77%) too low, the 5 splittings on the surface 0.29 eV (31%) too low and the 3 recombinations 0.28 eV (22%) too high. In rev-vdW-DF2, 29 differences between them of over 0.2 eV (0.87 on average) were 58% off, and 86% had the right sign. So rev-vdW-DF2 missed our pass mark (0.2 eV and 25%, with differences under 50% off and 85% right in sign). RPBE met it. Trends between faces are barely tested. No measured case had a halogen, a precursor or a large ligand, or was on Mo or a silicide.", "Against 9 binding energies of H, O and small molecules on Ru, Rh and Ir, derived from measurements, the mean absolute error was 0.33 eV (29% of the mean size) in rev-vdW-DF2, 0.49 (43%) in r²SCAN+rVV10, 0.33 (29%) in optB88-vdW and 0.29 (25%) in RPBE. In rev-vdW-DF2, all of them were too strong. RPBE's error is mostly that of NH₃ and two alkanes, which it binds too weakly or not at all. In rev-vdW-DF2, 7 differences between them of over 0.2 eV (0.61 on average) were 25% off, and 100% had the right sign. So rev-vdW-DF2 missed our pass mark (0.2 eV and 25%, with differences under 50% off and 85% right in sign). Trends between faces are barely tested. No measured case had a halogen, a precursor or a large ligand, or was on Mo or a compound."], "this_network": {"fragments": 71, "steps": {"with a saddle": 132, "with no saddle on their lowest proposed path": 2, "with an estimated top": 2}, "layers": 11}, "how_steps_are_given": "Each functional's list is the reaction energy and the barrier (electronic, in eV), and log10 of the rate constant per second at 200, 300 and 400 °C. All are for the bare face, and count from reactants that lie apart, so crowding changes them. A rate is the constant times each reactant's coverage, and a landing's is for one site at its dose's pressure. The bonds and the prefactor are rev-vdW-DF2's, and the prefactor goes with the electronic barrier at 300 °C. The lists of fastest steps rank only scissions, chosen transfers and desorption, and not additions or most other reverse steps, which may be faster.", "cycle": {"simulation": "rev-vdW-DF2's at 250 °C", "outcome": "self-limited growth", "its last cycle's balance for each Rh atom, to two figures, without traces but with side reactions, which an endless supply of gas can make huge": "Rh(acac)3(g) + 54000 O3(g) + 11 H2(g) → Rh(s) + 9.3 CO2(g) + 5.7 CO(g) + 81000 O2(g) + 21 H2O(g)", "route": "One closed route along that cycle's net flows, for one unit of Rh. Others run beside it, so its net reaction needn't be the balance. On balance this route takes up no H2.", "net": {"reaction": "Rh(acac)3(g) + 57/2 O3(g) → Rh(s) + 9 CO2(g) + 6 CO(g) + 57/2 O2(g) + 21/2 H2O(g)", "electronic energy, and free energy at 200, 300 and 400 °C with each gas at 1 bar, in eV": {"rev-vdW-DF2": [-88.89, -106.45, -110.08, -113.64], "r²SCAN+rVV10": [-101.53, -119.09, -122.72, -126.28], "optB88-vdW": [-90.34, -107.89, -111.53, -115.09], "RPBE": [-94.64, -112.2, -115.83, -119.39]}, "agreement": "The functionals agree on the sign at 300 °C, where they differ by up to 12.64 eV, or 11% of its mean size.", "by_other_methods": {"about": "Enthalpy at 298 K, partly from measurement. The gases and the solid's free atoms are in each method, in Gaussians, with rev-vdW-DF2's vibrations. The atoms condense by their elements' measured enthalpies of sublimation (CRC Handbook, 2000), and a compound forms from its elements in rev-vdW-DF2. It has no spin–orbit coupling, whose lowering of a heavy atom would put deposition further downhill. No rate or simulation uses it. Against the tabulated enthalpies of 12 reductions of gaseous halides and oxides by H₂, the mean absolute error was 0.46 eV (20% of the mean size) in ωB97M-V, 0.55 (23%) in ωB97M(2) and 0.35 (15%) in CCSD(T). So ωB97M-V missed our pass mark (0.5 eV and 15%). On the 26 reactions by which the slabs' methods were checked, the mean absolute error was 0.72 eV (21% of the mean size) in ωB97M-V, 0.85 (25%) in ωB97M(2) and 0.32 (9.4%) in CCSD(T). On the 3 that burn ligands, the mean absolute error was 1.68 eV (2.7% of the mean size) in ωB97M-V, 1.68 (2.7%) in ωB97M(2) and 0.32 (2.1%) in CCSD(T) (on the 1 that gave a value). No scored case had Rh or Ir.", "enthalpy_at_25_°C_eV": {"ωB97M-V": -111.28, "ωB97M(2)": -110.07}}}, "doses": [{"dose": "Rh(acac)3", "sum": "Rh(acac)3(g) → Rh(s) + 6 CO(g) + 21/2 H2(g) + 9 C*", "steps": [{"step": "Rh(acac)3(g) → Rh(acac)3*", "rev-vdW-DF2": [-2.83, 0.0, 3.6, 3.6, 3.5], "r²SCAN+rVV10": [-3.49, 0.0, 3.6, 3.6, 3.5], "optB88-vdW": [-2.98, 0.0, 3.6, 3.6, 3.5], "RPBE": [0.02, 0.02, -4.7, -4.6, -4.5]}, {"step": "Rh(acac)3* → Rh(CH3C(O)CHC(CH2)O)(acac)2* + H*", "rev-vdW-DF2": [-1.73, 0.41, 9.2, 9.6, 9.9], "r²SCAN+rVV10": [-2.12, 0.23, 11.2, 11.3, 11.3], "optB88-vdW": [-1.65, 0.62, 7.0, 7.8, 8.3], "RPBE": [-0.1, 1.32, -0.4, 1.7, 3.2], "bonds_at_the_saddle": "C–H 1.44 Å", "log10_prefactor": 13.2}, {"step": "Rh(CH3C(O)CHC(CH2)O)(acac)2* → Rh(acac)2* + CH3C(O)CHC(CH2)O*", "rev-vdW-DF2": [-0.88, 0.84, 6.5, 8.0, 9.0], "r²SCAN+rVV10": [-0.84, 1.09, 3.7, 5.7, 7.1], "optB88-vdW": [-0.67, 0.81, 6.7, 8.2, 9.2], "RPBE": [-1.24, 0.36, 11.6, 12.2, 12.6], "bonds_at_the_saddle": "Rh–O 2.71 Å", "log10_prefactor": 15.3}, {"step": "Rh(acac)2* → Rh(acac)* + acac*", "rev-vdW-DF2": [-0.3, 0.53, 7.8, 8.8, 9.5], "r²SCAN+rVV10": [-0.34, 0.5, 8.2, 9.1, 9.8], "optB88-vdW": [-0.27, 0.45, 8.8, 9.6, 10.2], "RPBE": [-0.4, 0.63, 6.8, 8.0, 8.8], "bonds_at_the_saddle": "Rh–O 3.05 Å", "log10_prefactor": 13.5}, {"step": "Rh(acac)* → Rh(CH3C(O)CHC(CH2)O)* + H*", "rev-vdW-DF2": [-0.56, 0.42, 9.5, 10.0, 10.4], "r²SCAN+rVV10": [-0.66, 0.42, 9.6, 10.1, 10.5], "optB88-vdW": [-0.5, 0.51, 8.6, 9.3, 9.8], "RPBE": [-0.29, 0.55, 8.2, 9.0, 9.5], "bonds_at_the_saddle": "C–H 1.44 Å", "log10_prefactor": 13.8}, {"step": "Rh(CH3C(O)CHC(CH2)O)* → Rh* + CH3C(O)CHC(CH2)O*", "rev-vdW-DF2": [0.36, 1.07, 2.0, 4.0, 5.3], "r²SCAN+rVV10": [0.38, 1.02, 2.5, 4.3, 5.7], "optB88-vdW": [0.37, 1.06, 2.1, 4.0, 5.4], "RPBE": [0.27, 1.01, 2.6, 4.5, 5.8], "bonds_at_the_saddle": "Rh–O 3.00 Å", "log10_prefactor": 13.3}, {"step": "acac* → CH3C(O)CHC(CH2)O* + H*", "rev-vdW-DF2": [-0.22, 0.56, 7.7, 8.5, 9.0], "r²SCAN+rVV10": [-0.31, 0.52, 8.1, 8.8, 9.3], "optB88-vdW": [-0.15, 0.68, 6.4, 7.4, 8.2], "RPBE": [0.04, 0.82, 4.9, 6.2, 7.1], "bonds_at_the_saddle": "C–H 1.45 Å", "log10_prefactor": 13.4}, {"step": "CH3C(O)CHC(CH2)O* → CH2C(O)CHC(CH2)O* + H*", "times": "3", "rev-vdW-DF2": [-0.23, 0.53, 8.3, 9.0, 9.6], "r²SCAN+rVV10": [-0.37, 0.48, 8.8, 9.4, 9.9], "optB88-vdW": [-0.19, 0.59, 7.7, 8.5, 9.2], "RPBE": [0.18, 0.84, 5.0, 6.4, 7.3], "bonds_at_the_saddle": "C–H 1.42 Å", "log10_prefactor": 13.7}, {"step": "CH2C(O)CHC(CH2)O* → CH2C(O)CHC(CH)O* + H*", "times": "3", "rev-vdW-DF2": [-0.08, 0.58, 8.1, 9.0, 9.6], "r²SCAN+rVV10": [-0.18, 0.55, 8.4, 9.3, 9.8], "optB88-vdW": [0.03, 0.69, 6.9, 8.0, 8.8], "RPBE": [0.11, 0.78, 6.0, 7.3, 8.1], "bonds_at_the_saddle": "C–H 1.61 Å", "log10_prefactor": 14.1}, {"step": "CH2C(O)CHC(CH)O* → CH2C(O)CHC(C)O* + H*", "times": "3", "rev-vdW-DF2": [-0.25, 0.59, 8.3, 9.2, 9.8], "r²SCAN+rVV10": [-0.29, 0.62, 8.0, 9.0, 9.6], "optB88-vdW": [-0.18, 0.69, 7.2, 8.3, 9.1], "RPBE": [-0.32, 0.57, 8.6, 9.4, 10.0], "bonds_at_the_saddle": "C–H 1.46 Å", "log10_prefactor": 14.4}, {"step": "CH2C(O)CHC(C)O* → CHC(O)CHC(C)O* + H*", "times": "3", "rev-vdW-DF2": [0.17, 0.86, 5.3, 6.6, 7.6], "r²SCAN+rVV10": [0.09, 0.85, 5.4, 6.7, 7.7], "optB88-vdW": [0.29, 0.99, 4.0, 5.6, 6.7], "RPBE": [0.39, 1.09, 2.9, 4.7, 6.0], "bonds_at_the_saddle": "C–H 1.61 Å", "log10_prefactor": 14.2}, {"step": "CHC(O)CHC(C)O* → CC(O)CHC(C)O* + H*", "times": "3", "rev-vdW-DF2": [-0.59, 0.54, 9.0, 9.8, 10.4], "r²SCAN+rVV10": [-0.66, 0.52, 9.1, 9.9, 10.4], "optB88-vdW": [-0.49, 0.62, 8.1, 9.0, 9.7], "RPBE": [-0.63, 0.51, 9.3, 10.0, 10.6], "bonds_at_the_saddle": "C–H 1.53 Å", "log10_prefactor": 14.5}, {"step": "CC(O)CHC(C)O* → CHC(C)O* + CCO*", "times": "3", "rev-vdW-DF2": [0.15, 1.38, 0.2, 2.7, 4.5], "r²SCAN+rVV10": [0.2, 1.6, -2.2, 0.8, 2.8], "optB88-vdW": [0.11, 1.29, 1.1, 3.5, 5.1], "RPBE": [-0.28, 1.0, 4.3, 6.1, 7.3], "bonds_at_the_saddle": "C–C 1.95 Å", "log10_prefactor": 14.8}, {"step": "CHC(C)O* → CCO* + CH*", "times": "3", "rev-vdW-DF2": [-0.44, 0.91, 4.3, 5.9, 7.1], "r²SCAN+rVV10": [-0.55, 0.96, 3.8, 5.5, 6.7], "optB88-vdW": [-0.31, 1.03, 3.0, 4.9, 6.2], "RPBE": [-0.28, 1.11, 2.2, 4.2, 5.6], "bonds_at_the_saddle": "C–C 1.88 Å", "log10_prefactor": 13.9}, {"step": "CCO* → CO* + C*", "times": "6", "rev-vdW-DF2": [-0.96, 0.45, 8.7, 9.5, 10.1], "r²SCAN+rVV10": [-1.08, 0.47, 8.5, 9.4, 10.0], "optB88-vdW": [-0.93, 0.45, 8.7, 9.5, 10.1], "RPBE": [-1.0, 0.44, 8.8, 9.6, 10.2], "bonds_at_the_saddle": "C–C 1.90 Å", "log10_prefactor": 13.5}, {"step": "CO* → CO(g)", "times": "6", "rev-vdW-DF2": [2.17, 2.17, -6.7, -2.8, -0.1], "r²SCAN+rVV10": [2.37, 2.37, -8.8, -4.5, -1.6], "optB88-vdW": [2.11, 2.11, -6.1, -2.3, 0.3], "RPBE": [1.76, 1.76, -2.3, 0.9, 3.0], "log10_prefactor": 16.3}, {"step": "CH* → C* + H*", "times": "3", "rev-vdW-DF2": [-0.16, 0.72, 6.8, 7.9, 8.7], "r²SCAN+rVV10": [-0.24, 0.72, 6.8, 7.9, 8.7], "optB88-vdW": [-0.09, 0.81, 5.8, 7.1, 8.0], "RPBE": [-0.11, 0.77, 6.2, 7.5, 8.3], "bonds_at_the_saddle": "C–H 1.37 Å", "log10_prefactor": 14.2}, {"step": "2 H* → H2*, with no saddle by assumption", "times": "21/2", "note": "Many starts of H2* fell apart as they relaxed on the learned potential PET-MAD, so the simulation lets it split and rejoin with no saddle, beside any path that has one. DFT didn't test that.", "reaction_energy_eV": {"rev-vdW-DF2": 0.54, "r²SCAN+rVV10": 0.6, "optB88-vdW": 0.52, "RPBE": 0.48}}, {"step": "H2* → H2(g)", "times": "21/2", "rev-vdW-DF2": [0.59, 0.59, 8.3, 9.3, 10.0], "r²SCAN+rVV10": [0.75, 0.75, 6.5, 7.8, 8.7], "optB88-vdW": [0.52, 0.52, 9.0, 9.8, 10.4], "RPBE": [0.38, 0.38, 10.5, 11.1, 11.5], "log10_prefactor": 14.4}, {"step": "Rh* → Rh(s)", "reaction_energy_eV": {"rev-vdW-DF2": -0.4, "r²SCAN+rVV10": -0.39, "optB88-vdW": -0.38, "RPBE": -0.34}}]}, {"dose": "O3", "sum": "57/2 O3(g) + 9 C* → 9 CO2(g) + 57/2 O2(g) + 21/2 O*", "steps": [{"step": "O3(g) → O3*", "times": "57/2", "rev-vdW-DF2": [-3.05, 0.0, 5.1, 5.0, 5.0], "r²SCAN+rVV10": [-3.37, 0.0, 5.1, 5.0, 5.0], "optB88-vdW": [-3.12, 0.0, 5.1, 5.0, 5.0], "RPBE": [-2.37, 0.0, 5.1, 5.0, 5.0]}, {"step": "O3* → O2* + O*, with no saddle by assumption", "times": "57/2", "note": "Many starts of O3* fell apart as they relaxed on the learned potential PET-MAD, so the simulation lets it split and rejoin with no saddle, beside any path that has one. DFT didn't test that.", "reaction_energy_eV": {"rev-vdW-DF2": -2.81, "r²SCAN+rVV10": -2.96, "optB88-vdW": -2.83, "RPBE": -2.73}}, {"step": "O2* → O2(g)", "times": "57/2", "rev-vdW-DF2": [2.22, 2.22, -6.6, -2.6, 0.2], "r²SCAN+rVV10": [2.15, 2.15, -5.9, -2.0, 0.7], "optB88-vdW": [2.24, 2.24, -6.9, -2.8, 0.0], "RPBE": [1.64, 1.64, -0.4, 2.5, 4.5], "log10_prefactor": 16.9}, {"step": "C* + O* → CO*", "times": "9", "rev-vdW-DF2": [-0.45, 1.25, -0.7, 1.6, 3.3], "r²SCAN+rVV10": [-0.34, 1.33, -1.5, 1.0, 2.7], "optB88-vdW": [-0.59, 1.19, 0.0, 2.2, 3.7], "RPBE": [-0.75, 1.32, -1.4, 1.0, 2.8], "bonds_at_the_saddle": "C–O 2.04 Å", "log10_prefactor": 12.7}, {"step": "CO* + O* → CO2*", "times": "9", "rev-vdW-DF2": [0.62, 1.23, -1.0, 1.3, 2.9], "r²SCAN+rVV10": [0.47, 1.14, -0.1, 2.0, 3.5], "optB88-vdW": [0.7, 1.29, -1.7, 0.7, 2.4], "RPBE": [1.05, 1.63, -5.2, -2.2, -0.1], "bonds_at_the_saddle": "C–O 1.89 Å", "log10_prefactor": 12.1}, {"step": "CO2* → CO2(g)", "times": "9", "rev-vdW-DF2": [0.69, 0.69, 9.2, 10.5, 11.4], "r²SCAN+rVV10": [1.05, 1.05, 5.5, 7.4, 8.7], "optB88-vdW": [0.61, 0.61, 10.0, 11.2, 11.9], "RPBE": [-0.37, 0.0, 13.0, 13.1, 13.1], "log10_prefactor": 16.6}]}, {"dose": "H2", "sum": "21/2 H2(g) + 21/2 O* → 21/2 H2O(g)", "steps": [{"step": "H2(g) → H2*", "times": "21/2", "rev-vdW-DF2": [-0.59, 0.0, 5.8, 5.7, 5.7], "r²SCAN+rVV10": [-0.75, 0.0, 5.8, 5.7, 5.7], "optB88-vdW": [-0.52, 0.0, 5.8, 5.7, 5.7], "RPBE": [-0.38, 0.0, 5.8, 5.7, 5.7]}, {"step": "H2* → 2 H*, with no saddle by assumption", "times": "21/2", "note": "Many starts of H2* fell apart as they relaxed on the learned potential PET-MAD, so the simulation lets it split and rejoin with no saddle, beside any path that has one. DFT didn't test that.", "reaction_energy_eV": {"rev-vdW-DF2": -0.54, "r²SCAN+rVV10": -0.6, "optB88-vdW": -0.52, "RPBE": -0.48}}, {"step": "H* + O* → OH*", "times": "21", "rev-vdW-DF2": [-0.11, 0.82, 5.0, 6.4, 7.4], "r²SCAN+rVV10": [-0.13, 0.86, 4.5, 6.1, 7.1], "optB88-vdW": [-0.13, 0.88, 4.3, 5.9, 7.0], "RPBE": [-0.14, 0.95, 3.6, 5.3, 6.5], "bonds_at_the_saddle": "O–H 1.46 Å", "log10_prefactor": 13.6}, {"step": "2 OH* → H2O* + O*", "times": "21/2", "rev-vdW-DF2": [0.6, 0.68, 6.3, 7.4, 8.1], "r²SCAN+rVV10": [0.72, 0.75, 5.6, 6.7, 7.6], "optB88-vdW": [0.62, 0.68, 6.3, 7.3, 8.1], "RPBE": [0.54, 0.8, 5.0, 6.3, 7.2], "bonds_at_the_saddle": "O–H 1.30 Å, H–O 1.16 Å", "log10_prefactor": 13.3}, {"step": "H2O* → H2O(g)", "times": "21/2", "rev-vdW-DF2": [0.65, 0.65, 8.3, 9.4, 10.0], "r²SCAN+rVV10": [0.8, 0.8, 6.8, 8.1, 8.9], "optB88-vdW": [0.65, 0.65, 8.3, 9.3, 10.0], "RPBE": [0.23, 0.23, 12.8, 13.0, 13.1], "log10_prefactor": 15.1}]}]}, "competing_reactions": {"fastest_steps_of_each_reactant_and_ligand": {"Rh(acac)3*": [{"step": "Rh(acac)3* → Rh(CH3C(O)CHC(CH2)O)(acac)2* + H*", "values": "as above"}, {"step": "Rh(acac)3* + O* → Rh(CH3C(O)CHC(CH2)O)(acac)2* + OH*", "rev-vdW-DF2": [-1.84, 1.08, 2.5, 4.1, 5.2], "r²SCAN+rVV10": [-2.25, 0.91, 4.4, 5.6, 6.5], "optB88-vdW": [-1.78, 1.3, 0.2, 2.2, 3.6], "RPBE": [-0.23, 2.37, -11.2, -7.2, -4.4], "bonds_at_the_saddle": "C–H 1.48 Å, H–O 1.45 Å", "log10_prefactor": 13.6}, {"step": "Rh(acac)3* → Rh(acac)2* + acac*", "note": "Its top is the highest of several saddles.", "rev-vdW-DF2": [-2.4, 1.03, 2.1, 3.8, 5.0], "r²SCAN+rVV10": [-2.65, 0.88, 3.7, 5.1, 6.2], "optB88-vdW": [-2.17, 1.08, 1.5, 3.4, 4.7], "RPBE": [-1.37, 2.02, -8.5, -5.0, -2.4], "bonds_at_the_saddle": "Rh–O 2.10 Å", "log10_prefactor": 12.8}, {"step": "Rh(acac)3* → Rh(acac)3(g)", "rev-vdW-DF2": [2.83, 2.83, -9.1, -3.9, -0.2], "r²SCAN+rVV10": [3.49, 3.49, -16.1, -9.7, -5.2], "optB88-vdW": [2.98, 2.98, -10.8, -5.2, -1.4], "RPBE": [-0.02, 0.0, 13.0, 13.1, 13.1], "log10_prefactor": 21.0}], "O3*": [{"step": "O3* → O2* + O*", "note": "Its lowest proposed path had no saddle. Any further barrier is the height of a pose on that path over the lowest one.", "rev-vdW-DF2": [-2.81, 0.03, 11.3, 11.3, 11.4], "r²SCAN+rVV10": [-2.96, 0.0, 13.0, 13.1, 12.9], "optB88-vdW": [-2.83, 0.03, 11.2, 11.3, 11.3], "RPBE": [-2.73, 0.51, 6.2, 7.2, 7.8], "log10_prefactor": 11.6}, {"step": "O3* → O3(g)", "rev-vdW-DF2": [3.05, 3.05, -16.2, -10.7, -6.8], "r²SCAN+rVV10": [3.37, 3.37, -19.6, -13.5, -9.2], "optB88-vdW": [3.12, 3.12, -17.0, -11.4, -7.4], "RPBE": [2.37, 2.37, -9.0, -4.7, -1.8], "log10_prefactor": 16.1}], "H2*": [{"step": "H2* → 2 H*", "rev-vdW-DF2": [-0.54, 0.01, 13.0, 13.1, 13.1], "r²SCAN+rVV10": [-0.6, 0.0, 13.0, 13.1, 13.1], "optB88-vdW": [-0.52, 0.03, 13.0, 13.1, 13.1], "RPBE": [-0.48, 0.02, 13.0, 13.1, 13.1], "bonds_at_the_saddle": "H–H 1.06 Å", "log10_prefactor": 13.2}, {"step": "H2* → H2(g)", "values": "as above"}], "acac*": [{"step": "acac* → CH3C(O)CHC(CH2)O* + H*", "values": "as above"}, {"step": "acac* + O* → CH3C(O)CHC(CH2)O* + OH*", "rev-vdW-DF2": [-0.33, 0.9, 3.1, 4.5, 5.5], "r²SCAN+rVV10": [-0.44, 0.91, 3.0, 4.4, 5.5], "optB88-vdW": [-0.28, 0.94, 2.7, 4.2, 5.2], "RPBE": [-0.1, 1.2, -0.2, 1.8, 3.3], "bonds_at_the_saddle": "C–H 1.47 Å, H–O 1.16 Å", "log10_prefactor": 12.4}]}, "the_precursor_alone": {"about": "One dose and purge of the precursor on the clean face at 400 °C, in rev-vdW-DF2's simulation.", "gases_given_off_less_taken_up_per_nm2": {"H2(g)": 9.9, "CO(g)": 5.7, "Rh(acac)3(g)": -0.94}, "left_on_each_nm2": {"C*": 4.1, "C2*": 2.2}, "one_of_its_routes": "Rh(acac)3(g) → Rh(s) + 6 CO(g) + 21/2 H2(g) + 9 C*", "steps": [{"step": "Rh(acac)3(g) → Rh(acac)3*", "values": "as above"}, {"step": "Rh(acac)3* → Rh(CH3C(O)CHC(CH2)O)(acac)2* + H*", "values": "as above"}, {"step": "Rh(CH3C(O)CHC(CH2)O)(acac)2* → Rh(acac)2* + CH3C(O)CHC(CH2)O*", "values": "as above"}, {"step": "Rh(acac)2* → Rh(acac)* + acac*", "values": "as above"}, {"step": "Rh(acac)* → Rh(CH3C(O)CHC(CH2)O)* + H*", "values": "as above"}, {"step": "Rh(CH3C(O)CHC(CH2)O)* → Rh* + CH3C(O)CHC(CH2)O*", "values": "as above"}, {"step": "acac* → CH3C(O)CHC(CH2)O* + H*", "values": "as above"}, {"step": "CH3C(O)CHC(CH2)O* → CH2C(O)CHC(CH2)O* + H*", "times": "3", "values": "as above"}, {"step": "CH2C(O)CHC(CH2)O* → CH2C(O)CHC(CH)O* + H*", "times": "3", "values": "as above"}, {"step": "CH2C(O)CHC(CH)O* → CH2C(O)CHC(C)O* + H*", "times": "3", "values": "as above"}, {"step": "CH2C(O)CHC(C)O* → CHC(O)CHC(C)O* + H*", "times": "3", "values": "as above"}, {"step": "CHC(O)CHC(C)O* → CC(O)CHC(C)O* + H*", "times": "3", "values": "as above"}, {"step": "CC(O)CHC(C)O* → CHC(C)O* + CCO*", "times": "3", "values": "as above"}, {"step": "CHC(C)O* → CCO* + CH*", "times": "3", "values": "as above"}, {"step": "CCO* → CO* + C*", "times": "6", "values": "as above"}, {"step": "CO* → CO(g)", "times": "6", "values": "as above"}, {"step": "CH* → C* + H*", "times": "3", "values": "as above"}, {"step": "2 H* → H2*, with no saddle by assumption", "times": "21/2", "values": "as above"}, {"step": "H2* → H2(g)", "times": "21/2", "values": "as above"}, {"step": "Rh* → Rh(s)", "values": "as above"}]}, "by_thermodynamics": {"about": "Each reactant's most favourable overall reaction by itself or with the film, whatever its rate, among the calculated solids and this network's gases, by rev-vdW-DF2's free energy at 300 °C.", "Rh(acac)3": {"reaction": "Rh(acac)3(g) → Rh(s) + 27/4 C(s) + 3 CO2(g) + 21/4 CH4(g)", "electronic energy, and free energy at 200, 300 and 400 °C with each gas at 1 bar, in eV": {"rev-vdW-DF2": [-4.12, -9.22, -10.18, -11.11], "r²SCAN+rVV10": [-3.84, -8.94, -9.89, -10.83], "optB88-vdW": [-4.01, -9.11, -10.07, -11.0], "RPBE": [-4.95, -10.05, -11.01, -11.94]}, "agreement": "The functionals agree on the sign at 300 °C, where they differ by up to 1.12 eV, or 11% of its mean size."}, "O3": {"reaction": "3/2 Rh(s) + O3(g) → 3/2 RhO2(s)", "electronic energy, and free energy at 200, 300 and 400 °C with each gas at 1 bar, in eV": {"rev-vdW-DF2": [-5.55, -4.43, -4.21, -3.99], "r²SCAN+rVV10": [-6.35, -5.22, -5.01, -4.79], "optB88-vdW": [-5.94, -4.82, -4.6, -4.38], "RPBE": [-4.22, -3.1, -2.88, -2.67]}, "agreement": "The functionals agree on the sign at 300 °C, where they differ by up to 2.13 eV, or 51% of its mean size."}, "H2": "none"}, "decomposition_in_the_gas": {"method": "Single points in Gaussian bases in our DFT code, on PBE0-D3(BJ) structures, for the single steps that a search with the learned potential OrbMol-v2 found likeliest. Saddles have transition-state theory's rates, and bonds that break without one a ceiling, from rejoining at every collision. The rates are for 10 Pa of the vapour in 100 Pa of N2, and are forward ones alone, so less is lost where the products rejoin. Surfaces, chains and routes of several steps aren't counted, and can be far faster. Against 5 measured rates of silanes' and aluminium alkyls' eliminations at high pressure, the rates were off by a mean factor of 18.1 in ωB97M-V, 19.8 in PBE0-D3(BJ) and 86.0 in r²SCAN-D4. As free-energy barriers, in ωB97M-V, 8 differences between them of over 0.2 eV (0.68 on average) were 29% off, and 100% had the right sign. So ωB97M-V missed our pass mark (tenfold, with differences under 50% off and 85% right in sign). No transition metal's rate was checked, nor the slowing at low pressure. These rates aren't in the simulation.", "Rh(acac)3": {"fastest_at_400_°C": "Rh(acac)3 → Rh(acac)2 + acac", "log10 of a ceiling on the calculated channels' forward rate per second at 200, 300 and 400 °C": {"ωB97M-V": [-8.3, -3.0, 0.8], "PBE0-D3(BJ)": [-8.3, -2.9, 0.8], "r²SCAN-D4": [-11.1, -5.8, -1.7], "ωB97M(2)": [-11.8, -5.9, -1.7]}}, "O3": {"fastest_at_400_°C": "O3 → O2 + O", "log10 of a ceiling on the calculated channels' forward rate per second at 200, 300 and 400 °C": {"ωB97M-V": [0.5, 1.8, 2.7], "PBE0-D3(BJ)": [0.5, 1.8, 2.7], "r²SCAN-D4": [-1.4, 0.2, 1.4], "ωB97M(2)": [0.3, 1.6, 2.5], "CCSD(T)": [-1.6, 0.1, 1.3]}}, "H2": {"fastest_at_400_°C": "H2 → 2 H", "log10 of a ceiling on the calculated channels' forward rate per second at 200, 300 and 400 °C": {"ωB97M-V": [-39.8, -31.6, -25.8], "PBE0-D3(BJ)": [-38.0, -30.1, -24.5], "r²SCAN-D4": [-39.4, -31.3, -25.6], "ωB97M(2)": [-39.8, -31.6, -25.8], "CCSD(T)": [-40.2, -31.9, -26.1]}}}}, "simulated_growth": {"about": "Simulated every 25 °C. Growth is the metal's atoms a nm² in the last cycle, and counts from 0.15. It's unlimited, as in chemical vapour deposition, if it's over 30 or if a dose of the precursor by itself still deposits over a quarter as much after 200 to 1,900 s of it, on the shared steps, which lack any traps or routes that this cycle's add. That deposit may then still be changing, by tenfold or more. What one reactant deposits otherwise is named at about that share, and etching is a net loss of the metal. Such rates assume an endless supply of gas. Self-limited growth needn't be saturated, since the cycle may clear the residues that stop a reactant by itself. A window is where growth is self-limited, the metal's share of the deposit is within 9 at.% of the film's, the precursor doesn't go on depositing with its residues, and no foreign solid is named. One is named only if it's favoured at the end of every dose (in unlimited growth, of the precursor's), among the elements and the incomplete set of compounds, nearly all binary, that were calculated. The face also has to hold over one atom a nm² of each of its foreign elements, even if only in whole ligands, so a solid may be favoured within a window too. Of several, the one that gains most for each of its atoms is named, though another may be more stable. Wherever growth passed those tests as self-limited, up to five cycles were also run with the precursor's dose 100 times as long, and likewise with that of any co-reactant with Al or Zn. The precursor's part of a deposit is its metal, and that co-reactant's is all the rest. Unless that part was then under 4.5 atoms a nm², or under 7.5 times the usual growth, whole runs followed with the dose 10 and 100 times as long, and one that swings gives its mean. A rise from one length to the next is steep if each usual dose's length adds over 0.15 atoms a nm², and over a quarter of the usual growth. Growth doesn't count as self-limited where that part passes 45 atoms a nm² (80 for the precursor on a metal, with a co-reactant of Si or B, or with one of Al or Zn where the precursor alone deposits under 0.15) with or after a steep rise, even if it then levels off. Where the hundredfold dose gave under 45, but over 13.5 and over 22.5 times the usual growth, a dose 1,000 times as long was run too, which counts only if its own rise is steep. All those runs start from the clean face, which a longer dose can poison sooner, so a rise can be missed. The amounts are given up to 400 °C, and not for the further runs. All four functionals put every checked deposition from a halide, a carbonyl or RuO4 too far uphill, by about half of its enthalpy's mean size, so a lack of growth, or etching, may be false even where they agree.", "doubt": "In the model all sites are alike, and each fragment and top has the best place that was found, so on this face every site can act as the step's edge, and the terraces have no paths of their own. The precursor's carbon has no sink in the model's main runs, so any that stays shuts the face, and limits the growth by assumption. A lack of deposition by the precursor alone, or a window's upper end, is therefore no sign that it's stable. In the other limit, if its carbon can also become graphite with no barrier, which may be too easy, the precursor alone first goes on depositing at 200 °C in rev-vdW-DF2. Only bare C atoms and chains become graphite, so any other fragments can jam the face, and delay that by over 100 K. RhO2 leaves as fast as its vapour pressure in the model allows at 375 to 650 °C in RPBE. That rate is an upper bound, and the pressure can be several powers of ten off, so any etching, onset or end of growth there is unsure. Up to 400 °C the film is etched as RhO2 in only some functionals (375 to 400 °C in RPBE), so that may be their error. At 375 °C that gas's vapour pressure is about 1e-17 Pa in rev-vdW-DF2, 1e-23 Pa in r²SCAN+rVV10, 1e-18 Pa in optB88-vdW and 1e-5 Pa in RPBE. Near or below the simulated amounts of C* and O*, DFT's layers rebuild the face or react, so their saturation is unsure, and a real face may go on reacting.", "rev-vdW-DF2": {"outcomes": {"50 to 75 °C": "no growth of Rh", "100 to 650 °C": "self-limited growth"}, "°C": [100, 150, 200, 250, 300, 350, 400], "Rh in a cycle": [0.28, 0.82, 0.81, 0.96, 1.0, 0.99, 0.94], "Rh from the precursor alone, with no sink for its carbon": [0, 0, 0, 0, 0, 0, 0], "Rh from the precursor alone, if its residues can form solids, and its carbon graphite, with no barrier": [0, 0.0054, 0.21, 2.3, 20, 140, 690], "C left in broken ligands by its first dose": [12, 12, 9.3, 9.0, 9.2, 8.9, 8.5], "at_75_°C_where_the_cycles_give_no_growth": {"left_on_each_nm2": {"H*": 4.6, "CC(O)CHC(C)O*": 2.2, "CHC(C)O*": 0.29, "CO*": 0.073}, "most_limiting_step": "CC(O)CHC(C)O* → CHC(C)O* + CCO*, in the dose and purge of Rh(acac)3. Its barrier on the bare face is 1.38 eV. Made ten times faster both ways, it raises the growth a few cycles later from 0.053 to 0.26, the most of 33 tried that pile up no residue. Over the last 20 of 200 more cycles the mean growth is 0.26 with that haste, and 0.053 without."}}, "r²SCAN+rVV10": {"outcomes": {"50 to 150 °C": "no growth of Rh", "175 to 650 °C": "self-limited growth"}, "°C": [100, 150, 200, 250, 300, 350, 400], "Rh in a cycle": [0.017, 0.15, 0.88, 0.89, 1.0, 1.1, 1.1], "Rh from the precursor alone, with no sink for its carbon": [0, 0, 0, 0, 0, 0, 0], "Rh from the precursor alone, if its residues can form solids, and its carbon graphite, with no barrier": [0, 0, 0.02, 0.38, 6.3, 69, 460], "C left in broken ligands by its first dose": [13, 13, 11, 9.3, 9.4, 9.5, 9.5], "at_150_°C_where_the_cycles_give_no_growth": {"left_on_each_nm2": {"H*": 4.4, "CC(O)CHC(C)O*": 2.2}, "most_limiting_step": "CC(O)CHC(C)O* → CHC(C)O* + CCO*, in the dose and purge of Rh(acac)3. Its barrier on the bare face is 1.60 eV. Made ten times faster both ways, it raises the growth a few cycles later from 0.15 to 0.85, the most of 29 tried that pile up no residue. Over the last 20 of 200 more cycles the mean growth is 0.85 with that haste, and 0.15 without."}}, "optB88-vdW": {"outcomes": {"50 °C": "no growth of Rh", "75 to 650 °C": "self-limited growth"}, "°C": [100, 150, 200, 250, 300, 350, 400], "Rh in a cycle": [0.8, 0.85, 0.82, 1.0, 1.0, 0.98, 0.92], "Rh from the precursor alone, with no sink for its carbon": [0, 0, 0, 0, 0, 0, 0], "Rh from the precursor alone, if its residues can form solids, and its carbon graphite, with no barrier": [0, 0.016, 0.3, 3.2, 31, 210, 1100], "C left in broken ligands by its first dose": [13, 12, 9.1, 9.0, 9.1, 8.8, 8.3], "at_50_°C_where_the_cycles_give_no_growth": {"left_on_each_nm2": {"H*": 5.1, "CHC(C)O*": 3.9, "CHC(C)OH*": 0.57, "CC(O)CHC(C)O*": 0.41}, "most_limiting_step": "CC(O)CHC(C)O* → CHC(C)O* + CCO*, in the dose and purge of H2. Its barrier on the bare face is 1.29 eV. Made ten times faster both ways, it raises the growth a few cycles later from 0.041 to 0.086, the most of 35 tried that pile up no residue. Over the last 20 of 200 more cycles the mean growth is 0.078 with that haste, and 0.041 without."}}, "RPBE": {"outcomes": {"50 to 350 °C": "no growth of Rh", "375 to 650 °C": "etching"}, "°C": [100, 150, 200, 250, 300, 350, 400], "Rh in a cycle": [0, 0, 0, 0, 0, -0.018, -3.1], "Rh from the precursor alone, with no sink for its carbon": [0, 0, 0, 0, 0, 0, 0], "Rh from the precursor alone, if its residues can form solids, and its carbon graphite, with no barrier": [0, 0, 0, 0, 0, 0, 0], "C left in broken ligands by its first dose": [0, 0, 0, 0, 0, 0, 0], "at_350_°C_where_the_cycles_give_no_growth": {"left_on_each_nm2": {}}}, "rev-vdW-DF2, if every adsorbate crowds every other": {"50 to 125 °C": "no growth of Rh, with solid RhO2 favoured", "150 to 650 °C": "self-limited growth"}}, "one_simulated_cycle": {"about": "Cycle 3 of rev-vdW-DF2's simulation at 250 °C, on each nm². Only the largest amounts are given.", "doses": [{"dose": "Rh(acac)3", "gases_given_off_less_taken_up": {"H2(g)": 10, "CO(g)": 5.5, "Rh(acac)3(g)": -0.96}, "left_after_its_purge": {"C*": 8.1, "CO*": 0.32, "C2*": 0.26}}, {"dose": "O3", "gases_given_off_less_taken_up": {"O2(g)": 78000, "O3(g)": -52000, "CO2(g)": 9.0}, "left_after_its_purge": {"O*": 19, "RhO2*": 0.59}}, {"dose": "H2", "gases_given_off_less_taken_up": {"H2(g)": -21, "H2O(g)": 21}, "left_after_its_purge": {}}]}, "simulated_window_up_to_400_°C": {"rev-vdW-DF2": "100 to 400 °C", "r²SCAN+rVV10": "175 to 400 °C", "optB88-vdW": "75 to 400 °C", "RPBE": "none", "agreement": "The functionals disagree on whether there is one.", "rev-vdW-DF2, if every adsorbate crowds every other": "150 to 400 °C", "what the precursor's own deposition leaves of each window if its carbon can also become graphite with no barrier": {"rev-vdW-DF2": "100 to 175 °C", "r²SCAN+rVV10": "175 to 225 °C", "optB88-vdW": "75 to 175 °C"}, "caveat": "Within rev-vdW-DF2's window, a long dose of the precursor by itself favours solid C. It might go on decomposing on that solid, which the model can't show, so a real window may end far lower.", "solids_within_a_cycle": "At 250 °C rev-vdW-DF2 favours solid C after Rh(acac)3, by 0.67 eV an atom; and RhO2 after O3, by 1.06 eV an atom. The model keeps such atoms on top, for another dose to remove, so a real film may be less pure, or that solid."}}